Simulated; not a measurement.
{"material": "amorphous SiO₂/largely crystalline HfO₂ with an oxide layer of Yb", "family": "dipole layers between amorphous silica and largely crystalline hafnia", "design": {"dopant": "Yb", "codopant": null, "share": 50}, "added_cations_1e14_per_cm2": {"Yb": 7.26}, "method": "Learned potentials made this structure. NEP89 quenched the two films, and PET-MAD relaxed them, and then, with every mass set to 25 u, melted the middle of the stack at 5000 K, held it at 3200 K for 4.5 ps, cooled it to 1400 K in 9 ps and then to 100 K, and relaxed it. r²SCAN in VASP at 420 eV (PAW, Γ point, dipole correction) then relaxed it for up to 12 steps, towards 0.12 eV/Å. Atoms tagged 0 stayed where the potentials put them, and those tagged 2 moved as one body. A threshold shift is the vacuum step of a blank, which is the same stack with a layer of HfO₂, less this stack's. The learned potential is poor for open 4f shells, so it melted Lu in place of Yb, and only the DFT relaxation tells the two apart. There Yb is trivalent, with its 4f electrons held in the core, so their levels are left out of the gap. Our DFT code has no PAW file of Eu, Gd or Yb with 4f in the core, so VASP calculated these cells. The undoped ones are our DFT code's.", "check_against_measurements": "This method missed its check: for six elements, differences between mean shifts were 0.32 V off, where 0.25 was allowed and predicting no change gives 0.44. That supports a large change's direction, and not its size. The other quantities are unchecked. No measured shift was compared for Yb.", "limits": "There is no silicon channel, gate metal or fixed charge, and the layer was put at the interface by hand. The potentials have no explicit long-range electrostatics. PET-MAD's energies favour large dipoles more than r²SCAN's do, so it probably exaggerates differences between layers. The slab's free faces can set its gap. The melt's height is fixed by an assumed volume for each oxide, which the added thickness mostly repeats.", "note": "This is one small glass. Its step scatters from glass to glass by 0.6 to 1.2 V, depending on the layer, so only the mean of many is a prediction. A state's shares are of its weight inside VASP's PAW spheres, and another division would give other shares.", "zero_of_the_shifts": "The blank only adds HfO₂ to HfO₂, which should shift nothing, yet its vacuum step lies 0.26 ± 0.05 V from that of the stack with no layer, for an unknown cause. So the zero of these shifts is unsure by about that much, and those from the blank were mostly more negative than the measured ones.", "threshold_shift_of_all_cells_V": {"mean": -0.272, "standard_error": 0.088, "cells": 127, "mean_from_the_stack_with_no_layer": -0.004}, "r2SCAN": {"vacuum_step_hafnia_less_silica_eV": -2.094, "slab_gap_eV": 4.034, "highest_filled_state_shares": {"O": 0.93, "Si": 0.0, "Hf": 0.0, "Yb": 0.07}, "lowest_empty_state_shares": {"O": 0.14, "Si": 0.0, "Hf": 0.85, "Yb": 0.0}, "threshold_shift_V": 0.698, "largest_force_left_eV_per_angstrom": 0.472, "dopants": {"Yb": {"effective_coordination_number": 5.11, "oxygen_bond_angstrom": 2.208, "share_of_its_oxygens_on_Si": 0.53, "share_of_its_oxygens_on_Hf": 0.53}}, "Si_O_Si_bridges": 40, "oxygens_on_one_Si": 16, "O_O_bonds": 0}, "structure_from_the_learned_potentials": {"cell_angstrom": [10.5, 10.5, 29.0], "elements": "O O Si O Si O O O O O Si Si O O O O O O O Si O O Si O O O O O Si O O O O Si O Si O Si O O Si O O O Si O O O Si O Si Si Si Si Si O O O O O O O O O Si Si Si Si O Si O Si O O O Hf O O O O O O O Hf Hf O O O O O Hf Hf O O O O O O Hf Hf O O Hf O Hf O O Hf Hf O Hf Hf O O Hf O Hf O O Hf O O O O O O Hf O Hf O O Hf O O O Hf O Hf Hf O O Hf Hf O Yb O O O O Yb O Yb Yb O Yb O O O Yb O O Yb Yb O", "tags": "11101100100001111100010011001010101110101001101101000000001100000111111121221212111222211121221111211111122112211222122221212222112211121122211211111111111111111111", "positions_angstrom": [[9.443, 4.898, 17.859], [10.166, 4.026, 9.29], [1.981, 0.691, 9.571], [2.556, 7.418, 8.753], [10.298, 2.832, 10.355], [8.682, 2.286, 13.555], [2.048, 0.667, 7.926], [3.734, 3.728, 5.992], [1.715, 9.626, 9.863], [0.396, 8.59, 7.708], [4.088, 7.032, 8.403], [5.14, 9.681, 6.874], [4.251, 5.845, 7.315], [4.512, 3.651, 10.926], [5.096, 4.612, 14.992], [6.611, 4.258, 12.409], [0.318, 7.496, 10.192], [1.469, 5.742, 12.72], [7.866, 5.01, 7.603], [4.957, 4.532, 6.677], [5.914, 10.472, 8.075], [8.152, 0.059, 9.39], [1.022, 4.642, 8.566], [4.654, 8.32, 7.613], [6.435, 1.939, 10.608], [6.522, 8.864, 10.303], [7.579, 8.41, 7.904], [7.849, 2.363, 8.343], [5.082, 6.103, 14.352], [9.134, 9.117, 5.832], [0.11, 3.416, 11.817], [1.551, 3.405, 7.654], [7.014, 4.359, 9.952], [1.189, 8.236, 9.056], [4.822, 1.958, 12.872], [1.82, 4.416, 13.581], [9.159, 0.184, 17.962], [7.139, 3.821, 8.423], [2.644, 3.39, 12.598], [9.204, 5.132, 5.46], [8.436, 5.135, 16.493], [6.347, 9.361, 5.798], [3.873, 10.435, 6.2], [2.033, 4.96, 9.732], [3.71, 2.411, 11.803], [7.524, 7.031, 5.717], [7.75, 7.04, 11.866], [2.4, 4.609, 15.086], [2.306, 0.413, 6.342], [3.1, 1.364, 10.67], [7.704, 5.474, 6.055], [7.001, 9.549, 8.898], [0.225, 5.644, 5.848], [2.143, 3.384, 6.112], [7.676, 8.526, 6.279], [5.615, 3.677, 7.894], [6.231, 4.824, 5.648], [2.024, 1.841, 5.609], [4.698, 6.586, 9.808], [8.892, 2.16, 10.727], [0.423, 7.21, 5.392], [0.58, 5.734, 7.442], [1.295, 9.807, 5.677], [1.266, 4.502, 5.283], [0.193, 8.676, 6.117], [6.985, 8.64, 11.853], [7.448, 5.684, 12.766], [7.795, 1.563, 9.756], [8.962, 5.041, 12.91], [9.642, 3.479, 13.117], [0.406, 3.665, 14.157], [6.142, 3.503, 11.001], [9.193, 6.741, 21.882], [3.917, 2.822, 18.833], [7.443, 9.494, 23.656], [5.696, 8.205, 23.276], [2.228, 10.146, 17.724], [2.197, 4.221, 21.692], [3.928, 10.417, 19.964], [3.947, 1.811, 23.714], [6.736, 6.249, 14.085], [7.539, 6.438, 16.85], [8.096, 9.741, 12.318], [9.199, 2.962, 23.28], [0.444, 0.377, 22.181], [5.701, 4.213, 21.695], [0.449, 1.811, 23.709], [9.815, 2.369, 16.733], [5.827, 0.615, 18.054], [7.211, 5.438, 19.96], [9.194, 8.206, 23.274], [6.528, 6.724, 18.465], [3.94, 9.495, 23.65], [7.444, 7.053, 23.702], [10.447, 10.383, 15.435], [0.472, 2.859, 19.4], [2.09, 2.185, 16.875], [3.929, 5.082, 20.145], [7.445, 5.622, 22.176], [3.905, 1.063, 17.383], [4.852, 2.285, 16.146], [1.553, 7.482, 16.45], [5.888, 9.74, 19.516], [1.99, 4.958, 17.868], [9.242, 9.328, 19.481], [3.942, 7.055, 23.702], [3.945, 4.25, 23.648], [2.217, 3.935, 19.584], [0.424, 0.792, 17.1], [0.44, 9.496, 23.646], [3.943, 5.624, 22.176], [3.363, 8.244, 16.867], [0.456, 8.123, 19.985], [7.449, 1.809, 23.717], [3.945, 0.377, 22.188], [0.446, 4.252, 23.643], [0.797, 6.822, 18.467], [5.699, 9.464, 21.697], [2.196, 6.744, 21.878], [5.699, 2.959, 23.282], [2.198, 1.491, 21.894], [7.122, 0.796, 15.083], [5.694, 6.737, 21.885], [7.52, 2.973, 19.069], [2.192, 9.467, 21.692], [9.197, 4.216, 21.692], [2.198, 2.963, 23.278], [5.698, 1.488, 21.9], [2.06, 9.442, 19.681], [0.456, 0.135, 19.985], [9.196, 1.492, 21.896], [7.446, 0.374, 22.189], [0.475, 5.376, 20.012], [5.142, 8.202, 18.197], [9.784, 8.0, 17.84], [2.194, 8.207, 23.271], [7.428, 8.268, 19.425], [5.617, 3.928, 19.587], [0.444, 5.626, 22.17], [7.449, 4.25, 23.65], [9.189, 9.467, 21.695], [9.31, 3.873, 19.596], [8.844, 10.369, 14.076], [0.445, 7.056, 23.698], [3.402, 5.655, 11.129], [4.276, 6.138, 12.994], [5.817, 8.712, 12.947], [9.676, 5.676, 15.567], [2.636, 7.705, 18.753], [6.191, 2.726, 14.402], [8.049, 8.932, 15.179], [3.87, 4.126, 16.609], [0.635, 3.991, 16.348], [7.635, 3.785, 16.082], [5.963, 9.261, 14.929], [4.18, 9.932, 16.093], [4.663, 7.278, 15.479], [5.392, 5.049, 17.972], [10.293, 6.988, 12.109], [7.548, 0.176, 20.134], [10.14, 8.446, 13.558], [7.705, 1.706, 17.226], [9.979, 7.903, 15.615], [0.722, 1.634, 9.888]]}, "structure_after_r2SCAN": {"cell_angstrom": [10.5, 10.5, 29.0], "elements": "O O Si O Si O O O O O Si Si O O O O O O O Si O O Si O O O O O Si O O O O Si O Si O Si O O Si O O O Si O O O Si O Si Si Si Si Si O O O O O O O O O Si Si Si Si O Si O Si O O O Hf O O O O O O O Hf Hf O O O O O Hf Hf O O O O O O Hf Hf O O Hf O Hf O O Hf Hf O Hf Hf O O Hf O Hf O O Hf O O O O O O Hf O Hf O O Hf O O O Hf O Hf Hf O O Hf Hf O Yb O O O O Yb O Yb Yb O Yb O O O Yb O O Yb Yb O", "tags": "11101100100001111100010011001010101110101001101101000000001100000111111121221212111222211121221111211111122112211222122221212222112211121122211211111111111111111111", "positions_angstrom": [[9.47, 4.132, 17.865], [10.134, 3.993, 9.196], [2.032, 0.664, 9.562], [2.556, 7.418, 8.753], [10.331, 2.86, 10.324], [8.414, 2.458, 13.466], [2.048, 0.667, 7.926], [3.734, 3.728, 5.992], [1.649, 9.626, 9.861], [0.396, 8.59, 7.708], [4.088, 7.032, 8.403], [5.14, 9.681, 6.874], [4.251, 5.845, 7.315], [4.523, 3.529, 10.879], [5.249, 4.046, 14.949], [6.596, 4.194, 12.375], [0.34, 7.433, 10.165], [1.539, 5.477, 12.787], [7.866, 5.01, 7.603], [4.957, 4.532, 6.677], [5.914, 10.472, 8.075], [8.188, 0.02, 9.352], [1.022, 4.642, 8.566], [4.654, 8.32, 7.613], [6.519, 1.881, 10.62], [6.5, 8.859, 10.285], [7.579, 8.41, 7.904], [7.849, 2.363, 8.343], [5.055, 5.541, 14.368], [9.134, 9.117, 5.832], [-0.096, 3.696, 11.721], [1.551, 3.405, 7.654], [7.019, 4.319, 9.957], [1.189, 8.236, 9.056], [4.887, 1.795, 12.775], [1.844, 4.051, 13.497], [9.118, -0.57, 17.924], [7.139, 3.821, 8.423], [2.549, 3.037, 12.425], [9.204, 5.132, 5.46], [8.431, 4.366, 16.546], [6.347, 9.361, 5.798], [3.873, 10.435, 6.2], [1.962, 4.951, 9.79], [3.777, 2.219, 11.707], [7.524, 7.031, 5.717], [7.609, 6.881, 11.78], [2.462, 4.007, 14.999], [2.306, 0.413, 6.342], [3.288, 1.157, 10.554], [7.704, 5.474, 6.055], [7.001, 9.549, 8.898], [0.225, 5.644, 5.848], [2.143, 3.384, 6.112], [7.676, 8.526, 6.279], [5.615, 3.677, 7.894], [6.231, 4.824, 5.648], [2.024, 1.841, 5.609], [4.692, 6.559, 9.812], [9.014, 2.022, 10.678], [0.423, 7.21, 5.392], [0.58, 5.734, 7.442], [1.295, 9.807, 5.677], [1.266, 4.502, 5.283], [0.193, 8.676, 6.117], [6.966, 8.485, 11.794], [7.365, 5.607, 12.764], [7.853, 1.524, 9.731], [8.905, 5.088, 13.046], [9.525, 3.498, 13.095], [0.397, 3.309, 14.013], [6.159, 3.431, 10.992], [9.168, 5.847, 21.764], [3.928, 2.012, 18.731], [7.418, 8.6, 23.537], [5.67, 7.311, 23.158], [2.252, 9.406, 17.667], [2.172, 3.328, 21.574], [3.905, 9.565, 19.927], [3.922, 0.917, 23.596], [6.609, 6.116, 14.096], [7.51, 5.66, 16.857], [8.184, 9.419, 12.322], [9.174, 2.069, 23.162], [0.419, -0.516, 22.063], [5.676, 3.319, 21.577], [0.424, 0.918, 23.591], [9.823, 1.631, 16.686], [5.794, -0.159, 17.932], [7.116, 4.65, 19.869], [9.168, 7.312, 23.156], [6.425, 5.952, 18.41], [3.915, 8.602, 23.532], [7.419, 6.16, 23.584], [10.508, 9.653, 15.542], [0.524, 1.971, 19.226], [2.104, 1.465, 16.741], [3.908, 4.243, 20.044], [7.42, 4.728, 22.058], [3.915, 0.369, 17.161], [4.888, 1.611, 16.006], [1.511, 6.72, 16.396], [5.837, 8.968, 19.394], [1.98, 4.161, 17.77], [9.193, 8.49, 19.366], [3.917, 6.162, 23.584], [3.92, 3.357, 23.529], [2.257, 3.103, 19.454], [0.425, 0.09, 17.209], [0.415, 8.603, 23.528], [3.918, 4.731, 22.058], [3.282, 7.57, 16.817], [0.424, 7.292, 19.891], [7.424, 0.915, 23.598], [3.92, -0.516, 22.07], [0.421, 3.358, 23.525], [0.761, 6.0, 18.408], [5.674, 8.57, 21.579], [2.17, 5.85, 21.76], [5.674, 2.066, 23.164], [2.172, 0.598, 21.775], [7.26, 0.165, 15.022], [5.669, 5.844, 21.767], [7.536, 2.187, 19.01], [2.167, 8.574, 21.574], [9.172, 3.323, 21.574], [2.173, 2.069, 23.16], [5.673, 0.594, 21.782], [2.043, 8.626, 19.578], [0.433, -0.704, 19.85], [9.17, 0.598, 21.778], [7.421, -0.519, 22.071], [0.474, 4.494, 19.93], [5.068, 7.463, 18.123], [9.748, 7.192, 17.76], [2.169, 7.314, 23.153], [7.382, 7.478, 19.303], [5.638, 3.115, 19.473], [0.419, 4.733, 22.052], [7.424, 3.356, 23.532], [9.164, 8.573, 21.577], [9.376, 2.988, 19.496], [8.952, 9.568, 14.166], [0.42, 6.162, 23.58], [3.446, 5.536, 11.099], [4.236, 5.646, 13.029], [5.789, 8.548, 12.885], [9.649, 4.904, 15.599], [2.594, 6.91, 18.664], [6.362, 2.187, 14.309], [8.077, 8.2, 15.222], [3.915, 3.432, 16.478], [0.671, 3.211, 16.219], [7.606, 3.032, 16.169], [5.994, 8.56, 14.927], [4.152, 9.227, 15.964], [4.554, 6.598, 15.535], [5.353, 4.272, 17.897], [10.363, 6.574, 11.967], [7.519, -0.658, 20.036], [10.098, 7.879, 13.573], [7.694, 0.934, 17.119], [9.993, 7.101, 15.597], [0.938, 1.762, 10.018]]}, "run_times": ["melt and quench of 2 cells with the learned potential PET-MAD, 64 runs (164 atoms): 2,050 to 5,884 s each on 4 vCPUs (AMD EPYC, Intel Xeon).", "r²SCAN relaxation in VASP, 128 runs (164 atoms): 921 to 14,231 s each on 16 vCPUs (AMD EPYC, Intel Xeon).", "HSE06 single point in VASP, 4 runs (164 atoms): 1,206 to 1,840 s each on 16 vCPUs (AMD EPYC)."]}